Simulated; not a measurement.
{"formula": "Cu2NiSiS4", "space_group": "Fmm2", "property": "magnetic moments under pressure", "method": {"name": "r²SCAN, from cells of slightly less and more volume with the shape and atoms relaxed, at 0 K", "program": "dft", "known_error": "In our tests of r²SCAN on three strongly magnetic metals, the net moment's fall with pressure was within 12% of the measured one in two of them, but three times too small in YFe₂, and in 29 crystals whose d ln m/d ln V was 1 or more, another meta-GGA found no magnetic order in half, and typically differed by a factor of two in the rest."}, "notes": ["The remaining notes are on the crystal's structure and ground state.", "r²SCAN can give a metal moments that are too large, or that the real one lacks, and can choose the wrong order."], "caution": "The crystal's structure or ground state is in some doubt; see the notes after the results.", "structure": {"cell": {"a": 7.238, "b": 7.486, "c": 10.273}, "sites": [["Cu", "8b", 0.25, 0.25, 0], ["Ni", "4a", 0, 0, 0.2373], ["Si", "4a", 0, 0, 0.7539], ["S", "8c", 0, 0.2339, 0.6333], ["S", "8d", 0.2446, 0, 0.8735]], "relaxed_in": "r²SCAN", "starting_structure": "a calculated one from the Open Quantum Materials Database"}, "values": {"log_moment_slope_with_log_volume": 0.45, "hydrostatic_bulk_modulus_GPa": 87.7}, "ground_state": {"method": "r²SCAN", "program": "dft", "energy_above_hull_meV_per_atom": 11, "magnetic_order": "antiferromagnetic"}, "notes_on_the_results": {"notes": ["With 2% less and more volume (steps of 0.02 in ln V), and the shape and atoms relaxed, in the same magnetic order, the pressure changes by +1.83 and −1.68 GPa, which is a bulk modulus of 87.7 GPa. Each 1% of volume changes a by 0.35%, b by 0.28% and c by 0.37%.", "The integral of the spin density's size, which is 0.23 μB per atom, changes by −1.01% when squeezed and by +0.81% when stretched, so d ln m/d ln V is 0.45.", "The remaining notes are on the crystal's structure and ground state.", "The crystal's relaxation began in space group I-42m with 8 atoms in the primitive cell, and didn't keep that symmetry.", "The ground state's bands, in r²SCAN, touch or overlap only slightly, and that functional can close a real gap."]}, "run_times": {"this_property": ["r²SCAN relaxation in a fixed cell, 6 runs (16 atoms, 360 k-points, spin-polarised): from 65 s (2 steps) to 2.3 min (5 steps) on 16 vCPUs (AMD EPYC), summing to 10 min."]}}